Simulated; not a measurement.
{"formula": "Y3Mg2Au3In", "space_group": "Amm2", "property": "surface energy and work function", "of": {"face": "(0 1 0)", "terminations": ["Au, with Y at 0.43 Å beneath it as cut", "Mg, with YAuIn at 1.63 Å beneath it as cut"]}, "method": {"name": "r²SCAN on a slab", "program": "dft", "known_error": "In our r²SCAN tests, work functions were 0.2 eV too low on average and up to 0.7 (37 faces of 16 crystals), and five elements' mean surface energies within 21% of measurement; compounds' are untested."}, "notes": ["The surface stress is rough: in our test on one face of a metal, it went from 0.8 to 1.9 N/m with the mesh and the thickness.", "The cut breaks 12.9 Y–Mg (3.31 to 3.40 Å), 9.7 Y–Au (3.07 to 3.16 Å), 6.4 Mg–Au (2.89 to 2.90 Å), 6.4 Y–In (3.36 Å) and 3.2 Au–In (2.97 Å) bonds per nm², for the two new faces together.", "The slab's two sides differ, so its energy and stress are their means, and any pair of numbers is in the order of the terminations.", "The slab is bare and stoichiometric. A learned potential (PET-OMat) chose its cut and starting positions, from which r²SCAN relaxed it, with its middle held. A reconstruction may have been missed, and no other thickness was tried.", "The values leave out spin–orbit coupling."], "values": {"mean_surface_energy_J_per_m2": 1.19, "work_function_eV": [3.45, 3.52], "mean_tensile_surface_stress_averaged_over_directions_N_per_m": 0.8, "outer_atoms_move_out_from_slab_middle_A": [{"Au": -0.23}, {"Mg": -0.09}]}, "structure": {"cell": {"a": 4.048, "b": 13.144, "c": 7.668}, "sites": [["Y", "2a", 0, 0, 0], ["Y", "4d", 0, 0.2027, 0.3788], ["Mg", "4e", 0.5, 0.1241, 0.7093], ["Au", "2a", 0, 0, 0.6012], ["Au", "4e", 0.5, 0.1699, 0.0791], ["In", "2b", 0.5, 0, 0.3348]], "relaxed_in": "r²SCAN", "starting_structure": "a guess, made by putting other elements into another crystal's structure, and relaxing or resizing it with learned potentials", "slab": {"atoms": 18, "thickness_A": 13.1, "surface_cell": {"a": 4.05, "b": 7.67, "gamma": 90.0}}}, "ground_state": {"method": "r²SCAN", "program": "dft", "energy_above_hull_meV_per_atom": 0, "magnetic_order": "none"}, "notes_on_the_results": {"notes": ["Another cut of this face gives 1.22 J/m², as the mean of its two sides."]}, "run_times": {"this_property": ["The learned potential PET-OMat, first guess at the structure, which DFT may not use (9 atoms): 11 s on 4 vCPUs (AMD EPYC).", "The learned potential PET-OMat, screening and relaxations of candidate slabs, 3 runs (at most 112 atoms): from 30 s (1 face) to 3.2 min (12 faces) on 16 vCPUs, summing to 4.8 min.", "r²SCAN relaxation in a fixed cell, 6 runs (cell with vacuum): from 34 s (18 atoms, 45 k-points, 4 steps) to 12 min (72 atoms, 15 k-points, 6 steps) on 16 vCPUs (Intel Xeon), summing to 20 min.", "r²SCAN single point, 11 runs: from 41 s (9 atoms, 1,120 k-points) to 7.7 min (72 atoms, 28 k-points, cell with vacuum) on 16 vCPUs (Intel Xeon), summing to 26 min.", "Together these used 13 vCPU-hours.", "These runs were for 6 cuts of its faces together."]}}